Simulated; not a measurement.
{"formula": "B6Sb", "space_group": "R-3m", "property": "spin–orbit splittings at the band edges", "method": {"name": "r²SCAN with spin–orbit coupling", "program": "dft", "known_error": "In our tests on 11 semiconductors with no atom heavier than tellurium, r²SCAN's split-off energies were typically 5% under the measured ones (in Carrier and Wei, arXiv:cond-mat/0403409), while its gaps are usually too narrow, and its spin splittings have had only one test against measurement (Sakano et al., arXiv:1205.3005)."}, "notes": ["The bands, and so the gap, were made self-consistent with spin–orbit coupling, with no atom moved.", "The crystal has an inversion, which with time reversal keeps every level twofold, so no band's spins are split.", "Coordinates of k are in the reciprocal axes of the conventional cell.", "The remaining notes are on the crystal's structure and ground state.", "The gap in r²SCAN is typically 20 to 30% too narrow, by our tests."], "values": {"r²SCAN_gap_without_the_coupling_eV": 2.29, "r²SCAN_gap_with_the_coupling_eV": 2.27, "valence_top_at": "near k = (0, 0.21, 0.54)", "conduction_bottom_at": "zone-boundary point k = (0, 0, 1.5)", "valence_spin_splitting_meV": 0, "valence_spin_splitting_coefficient_α_eV_Å": 0, "conduction_spin_splitting_meV": 0, "conduction_spin_splitting_coefficient_α_eV_Å": 0}, "structure": {"cell": {"a": 6.444, "c": 12.062}, "sites": [["B", "18h", 0.1015, 0.8985, 0.3806], ["B", "18h", 0.1418, 0.8582, 0.5275], ["Sb", "6c", 0, 0, 0.1104]], "relaxed_in": "r²SCAN", "starting_structure": "a calculated one from the Open Quantum Materials Database"}, "ground_state": {"method": "r²SCAN", "program": "dft", "energy_above_hull_meV_per_atom": 1, "magnetic_order": "none"}, "notes_on_the_results": {"notes": ["Without the coupling, neither edge is a threefold level that lies clear of the other bands, so no split-off energy is given."]}, "run_times": {"this_property": ["r²SCAN+SOC single point with band energies (14 atoms, 72 k-points, with a search for the band edges over many further k-points): 7 s on 16 vCPUs (AMD EPYC)."]}}